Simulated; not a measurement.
{"formula": "NiRh2Zn", "space_group": "I-4m2", "property": "electric field gradients and quadrupole couplings", "method": {"name": "r²SCAN", "program": "our DFT code", "known_error": "In our tests on 74 crystals, 83 quadrupole couplings of various elements lay typically 10% from the measured ones, and within 25% four times in five, though small ones can be far off."}, "notes": ["The gradients are for atoms at rest. Vzz is the tensor's principal value of largest size. A coupling is the size of eQVzz/h, for the isotope's tabulated quadrupole moment Q (Stone, IAEA, INDC(NDS)-0833, 2021). A site's number counts its element's sites in the structure's order.", "The gradient at Ni is less sure than the known error says. In our repeats of gradients over 0.3 × 10²¹ V/m² that passed our other checks, our DFT code's and VASP's sizes differed by over a quarter at 17 of 48 sites of Ni and 12 of 44 of Ir, against 4% of all others."], "caution": "Some of these results are doubtful; see the notes after them.", "structure": {"cell": {"a": 3.686, "c": 7.526}, "sites": [["Ni", "2a", 0, 0, 0], ["Rh", "2b", 0, 0, 0.5], ["Rh", "2c", 0, 0.5, 0.25], ["Zn", "2d", 0, 0.5, 0.75]], "relaxed_in": "r²SCAN", "starting_structure": "a calculated one from the Alexandria database"}, "values": {"sites": {"Ni": {"Vzz_1e21_V_per_m2": 0.18, "asymmetry": 0.0, "isotope": "61Ni", "quadrupole_coupling_size_MHz": 0.694, "highest_NQR_line_MHz": 0.347}, "Rh1": {"Vzz_1e21_V_per_m2": -1.46, "asymmetry": 0.0}, "Rh2": {"Vzz_1e21_V_per_m2": -0.39, "asymmetry": 0.0}, "Zn": {"Vzz_1e21_V_per_m2": 1.57, "asymmetry": 0.0, "Vzz_axis": "along c", "isotope": "67Zn", "quadrupole_coupling_size_MHz": 4.63, "highest_NQR_line_MHz": 1.39}}}, "ground_state": {"method": "r²SCAN", "program": "our DFT code", "energy_above_hull_meV_per_atom": 66, "magnetic_order": "none"}, "notes_on_the_results": {"notes": ["At Ni, Rh1 and Rh2, a coarser mesh of k-points may change the gradient by up to a quarter, or by 0.04 × 10²¹ V/m² where it is small.", "The remaining notes are on the crystal's structure and ground state.", "Another structure of this formula, one built by analogy with a form of FeRh₂Zn, in space group Fm-3m, lies 36 meV per atom below the crystal."]}, "run_times": {"this_property": ["Our DFT code, r²SCAN single point with electric field gradients (4 atoms, 21,296 k-points): 38 s on 16 vCPUs (AMD EPYC).", "Our DFT code, r²SCAN single point with electric field gradients (4 atoms, 7,776 k-points): 49 s on 4 vCPUs (AMD EPYC).", "Together these used 13 vCPU-minutes."]}}